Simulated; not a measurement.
{"formula": "NiO2", "space_group": "P-3m1", "property": "Raman spectrum", "method": {"name": "harmonic modes at Γ, from force constants by displacements in r²SCAN+U+rVV10, and Born charges by perturbation theory in r²SCAN+U, and Raman tensors by perturbation theory in r²SCAN, with Placzek's formula for a powder's areas at 532 nm and 300 K, off resonance", "program": "The DFT code, with our own scripts for the modes, their symmetries and their areas", "known_error": "In our tests on 40 insulators, half of 110 measured Raman lines were met within 1.4%, and nine in ten within 7%; the line of largest area was the one that is measured strongest in 8 of 10 crystals (whose spectra we took from memory), and no efficiency was set against a measured one."}, "notes": ["Strongest means of largest area. Widths aren't calculated, and a narrow line may stand taller.", "The remaining notes are on the crystal's structure and ground state.", "In a compound of low-spin Fe, Co or Ni without moments, the gap in r²SCAN+U+rVV10 can be too wide as well as too narrow."], "caution": "Some of these results are doubtful; see the notes after them.", "values": {"lines_allowed_by_symmetry": 2, "strongest_line_cm-1": 546, "strongest_line_percent_of_area": 51, "strongest_line_efficiency_1e-9_per_cm_per_sr": 4500, "total_efficiency_1e-9_per_cm_per_sr": 8900, "lines": [{"frequency_cm-1": 546, "symmetry": "Eg", "area_percent_of_strongest": 100, "kinetic_energy_and_motion": "O 100%"}, {"frequency_cm-1": 603, "symmetry": "A1g", "area_percent_of_strongest": 96, "kinetic_energy_and_motion": "O 100%"}], "optical_modes_by_where_symmetry_allows_them": {"Raman": "A1g + Eg", "infrared": "A2u + Eu"}, "mean_electronic_permittivity": 9.81}, "structure": {"cell": {"a": 2.77, "c": 4.35}, "sites": [["Ni", "1a", 0, 0, 0], ["O", "2d", "1/3", "2/3", 0.2171]], "relaxed_in": "r²SCAN+U+rVV10 (U = 2.4 eV on Ni)", "starting_structure": "a calculated one from the Materials Project"}, "ground_state": {"method": "r²SCAN+U+rVV10", "program": "dft", "energy_above_hull_meV_per_atom": 156, "magnetic_order": "none"}, "notes_on_the_results": {"notes": ["The line at 603 cm⁻¹ is 96% as strong as the strongest, so a small error could make them change places.", "With a least direct gap of only 1.50 eV in r²SCAN, the Raman strengths are rough, and in our test a gap of 1.2 eV gave ZnO the wrong strongest line. They grow fast as a gap narrows, so any error in the gap shows in them, and a laser of 2.33 eV that is near the real gap, or above it, gives other strengths, by resonance.", "A separate calculation of its harmonic spectrum, by frozen waves, found no imaginary mode at its own wavevectors."]}, "run_times": {"this_property": ["r²SCAN+U+rVV10 finite-difference Γ-point phonons with their ground state (3 atoms, 600 k-points): 72 s on 4 vCPUs (AMD EPYC).", "r²SCAN+U DFPT permittivity and Born charges with their ground state (3 atoms, 600 k-points, 600-point k-mesh for the field's response in a reduced basis, 1,568-point k-mesh for the sum of the electric susceptibility): 62 s on 4 vCPUs (AMD EPYC).", "r²SCAN DFPT Raman tensors and χ⁽²⁾ with their ground state (3 atoms, 384 k-points, 847-point k-mesh for the density and further k-points of its own for the field's response): 13 s on 16 vCPUs (AMD EPYC).", "r²SCAN single point, 2 runs (3 atoms): 4 s (384 k-points) and 5 s (1,521 k-points) on 4 vCPUs (AMD EPYC).", "r²SCAN single point with band energies, 2 runs (3 atoms, 1,521 k-points): 7 s (bands at 31 k-points) and 8 s (bands at 256 k-points) on 4 vCPUs (AMD EPYC).", "Together these used 14 vCPU-minutes."]}}